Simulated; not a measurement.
{"formula": "MgGaF5", "space_group": "C222_1", "property": "spin–orbit splittings at the band edges", "method": {"name": "r²SCAN with spin–orbit coupling", "program": "dft", "known_error": "In our tests on 11 semiconductors with no atom heavier than tellurium, r²SCAN's split-off energies were typically 5% under the measured ones (in Carrier and Wei, arXiv:cond-mat/0403409), while its gaps are usually too narrow, and its spin splittings have had only one test against measurement (Sakano et al., arXiv:1205.3005)."}, "notes": ["The bands, and so the gap, were made self-consistent with spin–orbit coupling, with no atom moved.", "Coordinates of k are in the reciprocal axes of the conventional cell.", "The remaining notes are on the crystal's structure and ground state.", "The gap of a halide in r²SCAN is typically 25 to 35% too narrow, by our tests."], "structure": {"cell": {"a": 4.744, "b": 14.141, "c": 4.575}, "sites": [["Mg", "4b", 0, 0.1887, 0.25], ["Ga", "4b", 0, 0.4083, 0.25], ["F", "4a", 0.6626, 0, 0], ["F", "8c", 0.1716, 0.3026, 0.0338], ["F", "8c", 0.1953, 0.1018, 0.9973]], "relaxed_in": "r²SCAN", "starting_structure": "a calculated one, made by putting other elements into a structure from the Materials Project or the Crystallography Open Database and relaxing it with the learned potential PET-OMat"}, "values": {"r²SCAN_gap_without_the_coupling_eV": 6.82, "r²SCAN_gap_with_the_coupling_eV": 6.81, "valence_top_at": "near k = (0.31, 0.94, 0)", "conduction_bottom_at": "Γ", "valence_spin_splitting_meV": 14, "conduction_spin_splitting_meV": 0, "conduction_spin_splitting_coefficient_α_eV_Å": "under 0.05"}, "ground_state": {"method": "r²SCAN", "program": "dft", "energy_above_hull_meV_per_atom": 17, "magnetic_order": "none"}, "notes_on_the_results": {"notes": ["Without the coupling, neither edge is a threefold level that lies clear of the other bands, so no split-off energy is given.", "Spins at the valence edge: the band's two branches lie 14 meV apart, with their spins along [1 0 0]. The edge is a valley away from the k-points at which time reversal makes them meet, so it has no linear coefficient.", "Spins at the conduction edge: the band's two branches lie within 1 meV of each other. Near Γ they have no splitting that is linear in k, or one with a coefficient under 0.05 eV Å."]}, "run_times": {"this_property": ["r²SCAN+SOC single point with band energies (14 atoms, 75 k-points, with a search for the band edges over many further k-points): 23 s on 16 vCPUs (AMD EPYC)."]}}